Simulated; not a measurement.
{"formula": "Ag2SiS3", "space_group": "P2_1/c", "property": "barrier to an ion's migration", "of": {"ion": "Ag", "charge": 1, "mechanism": "vacancy", "path": "the easiest"}, "method": {"name": "r²SCAN in a supercell, on paths from nudged elastic bands in the learned potential PET-MAD", "program": "The DFT code, with UPET 0.3.1 and ASE 3.30 for the paths", "known_error": "For vacancies of singly charged cations in eleven crystals in our tests, plain r²SCAN missed measured barriers by 0.1 eV on average, and at worst by 0.3 eV."}, "notes": ["The barrier is the least energy, above the lowest form of one isolated vacancy, at which the hops that were found join into an endless path. The energy to make the vacancy, its binding to other defects, and zero-point motion are left out.", "The supercell has 48 atoms and repeats every 9.4 Å, with the crystal's lattice held. The vacancy is made by removing Ag⁺, against a uniform background charge, so no polaron goes with it.", "The potential's own figures, the hops' lengths and the size corrections come from structures that the learned potential PET-MAD relaxed and DFT didn't. The potential was trained on r²SCAN, and has no notion of charge.", "Each energy has its own size correction, for the strain between the defect and its periodic copies, which the potential finds in a cell of 288 atoms.", "An element's sites are numbered in the order in which the structure lists them.", "The search follows a limited number of forms and hops, and can miss a lower path.", "Fixed settings of the search for hops, unless a run says otherwise: BFGS relaxes the defect's forms to 0.015 eV/Å or for 150 steps, whichever comes first. Each hop is first relaxed halfway along, in up to 5 of the roomiest ways past the atoms in between. Only hops that may bear on a barrier, and a few more, get a band, by one of those ways. Another way gets one only if its middle lies below that band's top, so a lower way can be missed. A band starts with 5 to 9 images between its ends, and has springs of 1 eV/Å² and the improved tangent. FIRE moves it to 0.3 eV/Å or for 25 steps, and then, with its top image climbing and looser limits for the others, to 0.04 eV/Å or for 80 steps. A band that passes a resting place is split there. A top image that hasn't settled is then moved on its own, by BFGS. A hop is given up if its ends relax to other places, if over 0.12 eV/Å is left on its top image, or if an atom jumps over 2.2 Å between images. In a larger cell BFGS relaxes each form and saddle to 0.01 eV/Å or for 110 steps, with a saddle kept from moving along its band. Any band still running 120 minutes into the search is stopped, and so is any relaxation at 180 minutes.", "Fixed settings of DFT's correction of a hop: it takes up to 10 quasi-Newton steps, which start from the potential's force constants and move no atom over 0.2 Å. They end once the next is predicted to change the energy by under 0.02 eV, or 0.06 after the last that is allowed, and that change is added. A saddle whose first forces reach 0.15 eV/Å (rms) is also tested by a step off it, if any step is left.", "The remaining notes are on the crystal's structure and ground state.", "r²SCAN puts Cu's and Ag's filled d levels too high, so such a compound's gap is typically 0.6 to 1.1 eV too narrow, and can close."], "caution": "The crystal's structure or ground state is in some doubt; see the notes after the results.", "structure": {"cell": {"a": 6.64, "b": 6.655, "c": 13.234, "beta": 118.14}, "sites": [["Ag", "4e", 0.0109, 0.1094, 0.3932], ["Ag", "4e", 0.2572, 0.5299, 0.7519], ["Si", "4e", 0.3441, 0.6547, 0.4992], ["S", "4e", 0.0582, 0.7493, 0.3481], ["S", "4e", 0.3483, 0.1704, 0.0204], ["S", "4e", 0.3896, 0.7024, 0.1494]], "relaxed_in": "r²SCAN", "starting_structure": "a calculated one from the Materials Project"}, "values": {"barrier_eV": 0.16, "path_crosses_the_crystal": "in all three directions", "hops_calculated_in_DFT": [{"between": "the split form on Ag1/Ag1 and Ag2", "atoms_move_by_Å": [3.06, 1.55], "saddle_above_the_lowest_form_eV": 0.13}, {"between": "the split form on Ag1/Ag1 and Ag2", "atoms_move_by_Å": [3.15, 1.55], "saddle_above_the_lowest_form_eV": 0.16}], "energy_above_the_lowest_form_eV": {"the split form on Ag1/Ag1": 0.0, "Ag2": 0.04}, "neighbours_of_the_ion_that_moves_farthest": {"at_the_limiting_saddle": "3 S at 2.50 to 2.62 Å, 2 more S at 3.02 to 3.49 Å and 3 Si at 3.53 to 4.08 Å", "nearest_other_atom_there": "Ag at 3.11 Å", "nearest_S_there_had_they_not_moved": "2.36 to 2.66 Å", "nearest_S_when_it_is_on_its_lattice_site": "4 at 2.59 to 2.67 Å"}, "size_correction_in_the_barrier_eV": -0.01, "by_the_learned_potential_alone": {"barrier_eV": 0.2, "energies_along_the_limiting_hop_without_size_correction_eV": [0.0, 0.11, 0.2, 0.21, 0.2, 0.19, 0.15], "limiting_hop_bows_by_Å": 0.3}}, "ground_state": {"method": "r²SCAN", "program": "dft", "energy_above_hull_meV_per_atom": 3, "magnetic_order": "none"}, "notes_on_the_results": {"notes": ["As the potential relaxes it, without DFT, the vacancy is split, with one Ag between two empty sites, Ag1 and Ag1, that lie 3.24 Å apart (that Ag has 4 S at 2.59 to 2.71 Å, 2 more S at 3.07 Å and 2 Si at 3.24 Å). It is 0.11 eV higher at Ag2. A plain vacancy at Ag1 isn't stable.", "On the potential's vacancy and saddle, r²SCAN found forces of 0.08 eV/Å (rms). Relaxing them in r²SCAN moved atoms by up to 0.11 Å. That took 1 step for the vacancy and 1 step for the saddle.", "Of 18 candidate hops, the potential has a finished band for 8. With no correction for the cell's size, it has the limiting hop's top at 0.21 eV. The lowest hops that this calculation left to the potential are one from the split form on Ag1/Ag1 to Ag2, in which 2 atoms move together, by 4.54 and 1.55 Å, with its top at 0.28 eV; one from the split form on Ag1/Ag1 to Ag2, in which 2 atoms move together, by 4.66 and 1.55 Å, at 0.30 eV; one from Ag2 to Ag2, in which 2 atoms move together, by 4.54 and 3.06 Å, at 0.36 eV. Those with no finished band include one from Ag2 to Ag2, in which 2 atoms move, by 4.94 and 3.15 Å, whose roughly relaxed middle lies at 0.32 eV.", "Joining hops into one network in all three directions takes 0.16 eV, by a calculation that rests partly on structures which only the potential relaxed.", "In the supercell the potential has 0.21 eV for the saddle that limits its own easiest path, and on the same structures, with no atom moved, a second potential, PET-OMat, has 0.20 eV.", "The remaining notes are on the crystal's structure and ground state.", "Learned potentials relaxed some other structures of this formula and put them higher, and DFT didn't calculate them, so one may still be lower."]}, "run_times": {"this_property": ["The learned potential PET-MAD, relaxations and nudged elastic bands for a vacancy's hops, then single points of the smaller cell in PET-OMat (47 atoms, at least 8 paths, minima and saddles relaxed again with 287 atoms): 12 min on 16 vCPUs (AMD EPYC).", "The learned potential PET-MAD, finite-difference Hessian to precondition DFT's steps, 4 runs (47 atoms): 40 to 42 s each on 4 vCPUs (AMD EPYC), summing to 2.7 min.", "r²SCAN single point, 8 runs (47 atoms, 1 k-point, charged cell): 14 to 35 s each on 4 vCPUs, summing to 2.5 min.", "Together these used 3.7 vCPU-hours."]}}